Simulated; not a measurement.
{"formula": "CaZnGe2O6", "space_group": "C2/c", "property": "lattice thermal conductivity", "of": {"temperature_K": 300}, "method": {"name": "the phonons' Boltzmann equation with three-phonon, four-phonon and isotope scattering, and wave-like tunnelling between branches, on forces from r²SCAN", "program": "The DFT code, phono3py 4.13 and FourPhonon 1.3, with our own scripts for the force constants", "known_error": "In our test of r²SCAN near 300 K on 44 crystals that are bonded in three dimensions, it lay typically 13% above single crystals' measured values and 50% above polycrystals', and one in ten was off by a factor of 2."}, "notes": ["The conductivity is a mean over directions, for the perfect lattice as it is at 0 K, whether or not that survives to this temperature.", "The force constants were fitted to the forces in 70 randomly displaced supercells, with Born charges found by perturbation theory with r²SCAN.", "The strongest bonds set the cubic forces' share, which says little of a loosely held atom.", "The carriers' medians are weighted by the heat that each mode carries, and that of the free path needn't be the product of the other two. These medians follow whichever modes still carry the heat, so more scattering can raise them.", "Branches are counted from the lowest at each wavevector.", "The phonons' mesh has 350 wavevectors, and a listed mode's share of the heat is that of all its equivalent wavevectors together. The modes nearest Γ also stand for the longer waves that the mesh misses, so their shares, and those of the lowest frequencies, depend on the mesh.", "Tunnelling between branches is in the conductivity, and is left out of the shares of the heat and of the medians.", "The grains' walls are taken to scatter every phonon. The values by axis within one grain have the bulk crystal's tunnelling.", "An element's sites are numbered in the order in which the structure lists them.", "Wavevectors q are in the reciprocal axes of the conventional cell.", "The remaining notes are on the crystal's structure and ground state.", "The gap in r²SCAN is typically 20 to 30% too narrow, by our tests."], "structure": {"cell": {"a": 10.173, "b": 8.958, "c": 5.434, "beta": 105.26}, "sites": [["Ca", "4e", 0, 0.1956, 0.25], ["Zn", "4e", 0, 0.5916, 0.25], ["Ge", "8f", 0.2157, 0.0986, 0.7732], ["O", "8f", 0.1085, 0.4076, 0.1343], ["O", "8f", 0.1372, 0.2631, 0.6564], ["O", "8f", 0.1413, 0.0294, 0.0153]], "relaxed_in": "r²SCAN", "starting_structure": "a measured one from the Crystallography Open Database"}, "values": {"conductivity_W_per_m_K": 4.1, "conductivity_by_axis_W_per_m_K": {"a": 3.8, "b": 3.1, "c": 5.2}, "principal_conductivities_W_per_m_K": [3.1, 3.7, 5.6], "isotopically_pure_conductivity_W_per_m_K": 4.2, "conductivity_in_100_nm_grains_W_per_m_K": 3.2, "conductivity_by_axis_within_one_100_nm_grain_W_per_m_K": {"a": 2.8, "b": 2.4, "c": 4.2}, "frequency_below_which_heat_is_carried_in_100_nm_grains_cm-1": {"50%": 79, "90%": 252}, "percent_of_heat_by_the_lowest_three_branches_in_100_nm_grains": 63, "lattice_thermal_diffusivity_mm2_per_s": 1.6, "isochoric_heat_capacity_MJ_per_m3_K": 2.61, "heat_carriers": {"median_free_path_nm": 23, "median_speed_km_per_s": 3.1, "median_lifetime_ps": 6.7, "percent_of_heat_capacity_that_carries_half_the_heat": 0.75}, "frequency_below_which_heat_is_carried_cm-1": {"50%": 63, "90%": 207}, "percent_of_heat_by_frequency_cm-1": {"0 to 50": 35, "50 to 100": 37, "100 to 150": 12, "150 to 200": 5, "200 to 250": 3, "250 to 300": 2, "300 to 350": 1, "over 350": 4}, "percent_of_heat_by_branch": {"1": 20, "2": 29, "3": 23, "4": 3, "5": 3, "6": 2, "7 to 60": 21}, "modes_that_carry_the_most_heat": [{"branch": 3, "at": "q = (1/5, 0, 0)", "equivalent_wavevectors": 2, "frequency_cm-1": 45, "speed_km_per_s": 6.5, "lifetime_ps": 31, "percent_of_heat": 5.5}, {"branch": 2, "at": "q = (0, 1/5, 0)", "equivalent_wavevectors": 2, "frequency_cm-1": 27, "speed_km_per_s": 3.5, "lifetime_ps": 49, "percent_of_heat": 3.0}, {"branch": 3, "at": "q = (0, 0, 1/7)", "equivalent_wavevectors": 2, "frequency_cm-1": 58, "speed_km_per_s": 6.1, "lifetime_ps": 14, "percent_of_heat": 3.0}, {"branch": 2, "at": "q = (0, 0, 1/7)", "equivalent_wavevectors": 2, "frequency_cm-1": 32, "speed_km_per_s": 3.5, "lifetime_ps": 38, "percent_of_heat": 2.6}, {"branch": 3, "at": "q = (0, 1/5, 1/7)", "equivalent_wavevectors": 4, "frequency_cm-1": 71, "speed_km_per_s": 5.6, "lifetime_ps": 8.8, "percent_of_heat": 2.5}, {"branch": 3, "at": "q = (0, 1/5, 0)", "equivalent_wavevectors": 2, "frequency_cm-1": 39, "speed_km_per_s": 5.1, "lifetime_ps": 18, "percent_of_heat": 2.2}, {"branch": 2, "at": "q = (1/5, 1/5, 0)", "equivalent_wavevectors": 4, "frequency_cm-1": 31, "speed_km_per_s": 3.1, "lifetime_ps": 25, "percent_of_heat": 1.9}, {"branch": 3, "at": "q = (1/5, 1/5, 0)", "equivalent_wavevectors": 4, "frequency_cm-1": 60, "speed_km_per_s": 5.6, "lifetime_ps": 7.2, "percent_of_heat": 1.8}], "heat_capacity_weighted_anharmonic_linewidth_percent_of_frequency": 2.4, "cubic_forces_at_classical_thermal_displacements_percent_of_harmonic": 16, "four_phonon_percent_of_heat_carrying_phonons_scattering": 8, "tunnelling_percent_of_conductivity": 13}, "ground_state": {"method": "r²SCAN", "program": "dft", "energy_above_hull_meV_per_atom": 10, "magnetic_order": "none"}, "notes_on_the_results": {"notes": ["The direction of the lowest principal value lies along b.", "The conductivity would be 8% higher without four-phonon scattering, and unchanged in the relaxation-time approximation.", "Our own correction for the longest sound waves, which phono3py's mesh samples poorly, gives 14% of the conductivity.", "Tunnelling isn't calculated again for the mean values without four-phonon scattering, with one isotope of each element and in grains, but is held at 0.54 W/(m K).", "By the fitted force constants, the lowest optical mode at Γ is 91 cm⁻¹, moving the atoms mostly along c, with 62% of its kinetic energy on Ge and 37% on O (33% on O3); and the lowest mode of the waves that double the cell, at q = (1/2, 1/2, 0), is 62 cm⁻¹, with 49% of its kinetic energy on Ge, 22% on O, 19% on Zn and 11% on Ca.", "A separate calculation of its harmonic spectrum, by frozen waves, found no imaginary mode at its own wavevectors."]}, "run_times": {"this_property": ["Drawing of randomly displaced supercells: 2 s on 4 vCPUs (AMD EPYC).", "r²SCAN single point, 68 runs: from 8 s (80 atoms, 4 k-points) to 29 s (100 atoms, 2×2×2 k-mesh) on 16 vCPUs (AMD EPYC), summing to 18 min.", "r²SCAN single point, 6 runs: from 24 s (100 atoms, 2 k-points) to 35 s (60 atoms, 6 k-points) on 4 vCPUs (AMD EPYC), summing to 3.0 min.", "r²SCAN DFPT permittivity and Born charges with their ground state (20 atoms, 45 k-points, further k-points of its own for the field's response): 22 s on 16 vCPUs (AMD EPYC).", "phono3py and FourPhonon, phonon Boltzmann transport with three-phonon scattering and randomly sampled four-phonon processes, after a fit of force constants to given forces (20 atoms, 350 three-phonon q-points): 4.7 min on 16 vCPUs (Intel Xeon).", "Together these used 6.2 vCPU-hours."]}}